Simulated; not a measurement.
{"formula": "Ba5TeS4", "space_group": "C2/m", "property": "electric field gradients and quadrupole couplings", "method": {"name": "r²SCAN+rVV10", "program": "dft", "known_error": "In our tests on 74 crystals, 83 quadrupole couplings of various elements lay typically 10% from the measured ones, and within 25% four times in five, though small ones can be far off."}, "notes": ["The gradients are for atoms at rest. Vzz is the tensor's principal value of largest size. A coupling is the size of eQVzz/h, for the isotope's tabulated quadrupole moment Q (Stone, IAEA, INDC(NDS)-0833, 2021). A site's number counts its element's sites in the structure's order.", "Spin–orbit coupling is left out, which can move the gradients at and beside Te. In our tests it moved some heavy elements' by next to nothing, and Bi's in Bi₂Se₃ by over half.", "The remaining notes are on the crystal's structure and ground state.", "The gap in r²SCAN+rVV10 is typically 20 to 30% too narrow, by our tests.", "With spin–orbit coupling a gap in r²SCAN+rVV10 is usually too narrow, so it needn't be nearer the real one than the gap without."], "caution": "Some of these results are doubtful; see the notes after them.", "structure": {"cell": {"a": 15.266, "b": 4.602, "c": 11.308, "beta": 119.46}, "sites": [["Ba", "2a", 0, 0, 0], ["Ba", "4i", 0.2048, 0, 0.8124], ["Ba", "4i", 0.3913, 0, 0.6101], ["Te", "2c", 0, 0, 0.5], ["S", "4i", 0.2019, 0, 0.2937], ["S", "4i", 0.4029, 0, 0.0996]], "relaxed_in": "r²SCAN+rVV10", "starting_structure": "a calculated one from the Alexandria database"}, "values": {"sites": {"Ba1": {"Vzz_1e21_V_per_m2": 0.77, "asymmetry": 0.98, "isotope": "137Ba", "quadrupole_coupling_size_MHz": 4.42, "highest_NQR_line_MHz": 2.54}, "Ba2": {"Vzz_1e21_V_per_m2": -2.39, "asymmetry": 0.43, "isotope": "137Ba", "quadrupole_coupling_size_MHz": 13.6, "highest_NQR_line_MHz": 7.01}, "Ba3": {"Vzz_1e21_V_per_m2": 3.16, "asymmetry": 0.11, "isotope": "137Ba", "quadrupole_coupling_size_MHz": 18.0, "highest_NQR_line_MHz": 9.04}, "Te": {"Vzz_1e21_V_per_m2": 2.85, "asymmetry": 0.5}, "S1": {"Vzz_1e21_V_per_m2": 0.72, "asymmetry": 0.47, "Vzz_axis": "at 76° to its shortest bond (to Ba)", "isotope": "33S", "quadrupole_coupling_size_MHz": 1.2, "highest_NQR_line_MHz": 0.622}, "S2": {"Vzz_1e21_V_per_m2": -0.5, "asymmetry": 0.14, "Vzz_axis": "at 35° to its shortest bond (to Ba)", "isotope": "33S", "quadrupole_coupling_size_MHz": 0.834, "highest_NQR_line_MHz": 0.418}}}, "ground_state": {"method": "r²SCAN+rVV10", "program": "dft", "energy_above_hull_meV_per_atom": 28, "magnetic_order": "none"}, "notes_on_the_results": {"notes": ["By Löwdin's projections, S1's p orbital along the axis of Vzz holds 1.61 electrons, and the two across it 1.62 each on average; S2's p orbital along the axis of Vzz holds 1.62 electrons, and the two across it 1.62 each on average. These counts move charge from anions to cations, so they compare only between sites with like neighbours, and to about 0.03 electron. In our tests an imbalance of under 0.2 electron followed the gradient poorly.", "Where the asymmetry is near 1, Vzz's sign and axis say little."]}, "run_times": {"this_property": ["r²SCAN+rVV10 single point with electric field gradients (10 atoms, 108 k-points): 47 s on 4 vCPUs (Intel Xeon).", "r²SCAN+rVV10 single point (10 atoms, 108 k-points): 62 s on 4 vCPUs (Intel Xeon).", "Together these used 7.3 vCPU-minutes."]}}